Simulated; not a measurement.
{"formula": "C12H15ClO3S", "space_group": "C2", "property": "band gap under pressure", "method": {"name": "r²SCAN+rVV10, from cells of slightly less and more volume with the shape and atoms relaxed, at 0 K", "program": "dft", "known_error": "In our tests of r²SCAN on nine mostly stiff crystals without moments, the gap's dE/d ln V was on average 1.0 eV from the measured one and its dE/dP 7 meV per GPa, though a soft crystal's error per GPa can be many times that."}, "notes": ["The remaining notes are on the crystal's structure and ground state.", "In a crystal of molecules, the gap in r²SCAN+rVV10 was typically 35 to 45% narrower than by G₀W₀ in our tests."], "caution": "Some of these results are doubtful; see the notes after them.", "structure": {"cell": {"a": 14.906, "b": 9.482, "c": 8.71, "beta": 93.88}, "sites": [["C", "4c", -0.0053, 0, 0.2331], ["C", "4c", 0.0125, 0.2523, 0.7454], ["C", "4c", 0.0479, 0.127, 0.8086], ["C", "4c", 0.0641, 0.2514, 0.354], ["C", "4c", 0.0708, 0.9968, 0.3348], ["C", "4c", 0.1054, 0.1238, 0.3926], ["C", "4c", 0.1288, 0.1311, 0.92], ["C", "4c", 0.1299, 0.6896, 0.1123], ["C", "4c", 0.1406, 0.5321, 0.0725], ["C", "4c", 0.148, 0.6645, 0.8574], ["C", "4c", 0.213, 0.5959, 0.6125], ["C", "4c", 0.2123, 0.705, 0.7379], ["H", "4c", 0.033, 0.9027, 0.8153], ["H", "4c", 0.047, 0.3511, 0.773], ["H", "4c", 0.0602, 0.7148, 0.1345], ["H", "4c", 0.0765, 0.4753, 0.0723], ["H", "4c", 0.0776, 0.6592, 0.8084], ["H", "4c", 0.0914, 0.3476, 0.4049], ["H", "4c", 0.1025, 0.8974, 0.3686], ["H", "4c", 0.1091, 0.1682, 1.0319], ["H", "4c", 0.1589, 0.0272, 0.9381], ["H", "4c", 0.1743, 0.7244, 0.2094], ["H", "4c", 0.1788, 0.2053, 0.8821], ["H", "4c", 0.1902, 0.4779, 0.1491], ["H", "4c", 0.1944, 0.8085, 0.6897], ["H", "4c", 0.2225, 0.4882, 0.6542], ["H", "4c", 0.2209, 0.2113, 0.2029], ["O", "4c", 0.1553, 0.7627, 0.9786], ["O", "4c", 0.1729, 0.5328, 0.9221], ["O", "4c", 0.2148, 0.2756, 0.5796], ["S", "4c", 0.2015, 0.1264, 0.5278], ["Cl", "4c", 0.1073, 0.5994, 0.4997]], "relaxed_in": "r²SCAN+rVV10", "starting_structure": "a measured one from the Crystallography Open Database"}, "values": {"gap_slope_with_pressure_meV_per_GPa": null, "gap_slope_with_log_volume_eV": null, "least_direct_gap_slope_with_log_volume_eV": null, "hydrostatic_bulk_modulus_GPa": null}, "ground_state": {"method": "r²SCAN+rVV10", "program": "dft", "energy_above_hull_meV_per_atom": 225, "band_gap_eV": 3.67, "magnetic_order": "none"}, "notes_on_the_results": {"notes": ["Under pressure the cell's shape doesn't follow smoothly, so the numbers that follow may be far off, and don't count as results. With 2% less and more volume (steps of 0.02 in ln V), and the shape and atoms relaxed, the pressure changes by +0.22 and −0.21 GPa, which is a bulk modulus of 10.8 GPa. Each 1% of volume changes a by 0.35%, b by 0.53% and c by 0.18%, and the angles too. The r²SCAN+rVV10 gap changes by −15 meV when squeezed and by +22 meV when stretched, so dE/d ln V is 0.92 eV and dE/dP is −84.8 meV per GPa. The least direct gap changes by −10 meV when squeezed and by +17 meV when stretched, so its dE/d ln V is 0.67 eV and its dE/dP is −62.2 meV per GPa.", "Its elastic constants didn't settle whether the structure is mechanically stable, and these results are for it with its symmetry kept.", "The remaining notes are on the crystal's structure and ground state.", "Its volume ends 5% smaller than in the measured structure from which it began. The calculation leaves out thermal and zero-point expansion."]}, "run_times": {"this_property": ["r²SCAN+rVV10 relaxation in a fixed cell, 9 runs (64 atoms, 72 k-points): from 46 s (1 step) to 4.3 min (11 steps) on 16 vCPUs (Intel Xeon), summing to 23 min.", "r²SCAN+rVV10 single point with band energies, 3 runs (64 atoms, 18 k-points, bands at 36 k-points): 24 to 52 s each on 16 vCPUs (Intel Xeon), summing to 1.9 min.", "Together these used 6.6 vCPU-hours."]}}